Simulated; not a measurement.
{"formula": "SrMnS2", "space_group": "Cmcm", "property": "relaxed structure and formation energy", "method": {"name": "r²SCAN", "program": "dft", "known_error": "On compounds other than oxides and halides in our tests, it missed measured formation enthalpies by 0.06 eV per atom and volumes by 1.6% on average. Its competing phases and elements may have used any of our builds. Put on one zero, their energies agreed within 0.13 meV per atom in nine of ten, but about one magnetic run in fifty ended in another state."}, "notes": ["A learned potential took the relaxation's first steps, and DFT finished it. No distortion of lower symmetry was looked for, except any that an order of spins or orbitals brings, so the crystal may be unstable against one.", "The hull is built from a list of measured and predicted phases of these elements, in the same method. Most of those were relaxed by a learned potential and then loosely by DFT, which in a few left the potential's cell as it was.", "In our tests the cohesive energies of 22 transition metals missed by 0.4 eV per atom on average, and a compound carries its elements' errors in proportion.", "A label such as S1 counts that element's sites, in the structure's order.", "Our list of phases has no other structure of this formula, so none was compared.", "Its gap is called direct or indirect in the zone of the magnetic cell, which is twice as large as the crystal's primitive cell and folds its bands.", "r²SCAN can choose the wrong magnetic order, or give one to a crystal that really has none."], "caution": "Some of these results are doubtful; see the notes after them.", "values": {"formation_energy_eV_per_atom": -1.761, "energy_above_hull_meV_per_atom": 32, "cohesive_energy_eV_per_atom": 4.49, "band_gap_eV": 2.27, "gap_is_direct": true, "least_direct_gap_eV": 2.27, "density_g_per_cm3": 3.68, "volume_Å3_per_atom": 23.29, "magnetic_order": "antiferromagnetic", "kind_of_order_is_decided_in_this_method": true, "net_moment_μB_per_formula_unit": 0.0, "dimensions_of_bonding": 3, "is_polar": false, "nearest_neighbours_Å": {"Mn–S": 2.37, "Sr–S": 3.01}, "neighbours": {"Sr": "8 S (2 at 3.01, 4 at 3.07 and 2 at 3.73 Å) and 3 Mn (1 at 3.55 and 2 at 3.75 Å) [1 more S at 4.46 Å]", "Mn": "4 S at 2.37 Å [MnS₄ tetrahedron, angles 94 to 114°]", "S1": "2 Mn at 2.37 Å (180° apart) and 4 Sr at 3.07 Å", "S2": "2 Mn at 2.37 Å (114° apart) and 4 Sr (2 at 3.01 and 2 at 3.73 Å)"}, "shortest_distances_of_other_pairs_Å": {"Sr–Sr": 3.98, "Mn–Mn": 3.98}, "lowest_mixture_of_other_formulas": [{"formula": "MnS", "space_group": "F-43m", "share_of_atoms": 0.5, "formation_energy_eV_per_atom": -1.12, "structure_is_from": "the Materials Project"}, {"formula": "SrS", "space_group": "Fm-3m", "share_of_atoms": 0.5, "formation_energy_eV_per_atom": -2.464, "structure_is_from": "the Materials Project"}], "energy_above_that_mixture_meV_per_atom": 32}, "structure": {"cell": {"a": 3.976, "b": 13.455, "c": 6.965}, "sites": [["Sr", "4c", 0, 0.3839, 0.25], ["Mn", "4c", 0, 0.1199, 0.25], ["S", "4a", 0, 0, 0], ["S", "4c", 0, 0.7155, 0.25]], "relaxed_in": "r²SCAN", "before_relaxation": {"source": "a calculated one from the Alexandria database", "space_group": "Cmcm", "cell": {"a": 4.01, "b": 13.528, "c": 7.04}, "sites": [["Sr", "4c", 0, 0.3857, 0.25], ["Mn", "4c", 0, 0.122, 0.25], ["S", "4a", 0, 0, 0], ["S", "4c", 0, 0.7183, 0.25]]}}, "notes_on_the_results": {"notes": ["Through its 8 S, Sr shares faces with 2 Sr, edges with 6 Sr and 7 Mn, and corners with 6 Sr and 2 Mn. Through its 4 S, Mn shares edges with 7 Sr, and corners with 2 Sr and 4 Mn (Mn–S–Mn 114 to 180°).", "The formation energy is relative to fcc Sr (ferromagnetic in r²SCAN, unlike the real metal; the moments lower that metal by about 8 meV per Sr atom), antiferromagnetic δ-Mn (lower in r²SCAN than its usual form) and orthorhombic S₈.", "The MnS in the mixture lies 45 meV per atom below its usual form, which is in space group Fm-3m (COD 9008675).", "Without a U, the gap in r²SCAN of a compound with moments on an open d shell can be several times too narrow."]}, "run_times": {"relaxation_and_ground_state": ["The learned potential PET-OMat, first guess at the structure, which DFT may not use (8 atoms): 10 s on 4 vCPUs (AMD EPYC).", "r²SCAN single point, 10 runs (spin-polarised): from 8 s (8 atoms, 48 k-points, light settings) to 17 s (8 atoms, 192 k-points) on 4 vCPUs (AMD EPYC), summing to 1.9 min.", "r²SCAN single point, 2 runs (16 atoms, spin-polarised): 5 s (24 k-points, light settings) and 12 s (96 k-points) on 16 vCPUs (AMD EPYC).", "r²SCAN relaxation, 2 runs (spin-polarised): 9 s (8 atoms, 120 k-points, 5 steps) and 12 s (16 atoms, 24 k-points, 6 steps) on 16 vCPUs (AMD EPYC).", "r²SCAN single point with band energies, 3 runs (16 atoms, 96 k-points, spin-polarised): from 12 s (bands at 10 k-points) to 26 s (bands at 86 k-points) on 16 vCPUs (AMD EPYC), summing to 56 s.", "Together these used 33 vCPU-minutes."]}}